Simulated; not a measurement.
{"formula": "NbPd2Pt", "space_group": "I4/mmm", "property": "orbital make-up of the electronic states", "method": {"name": "r²SCAN, with Löwdin's projections of the states", "program": "our DFT code", "known_error": "In our tests on 61 crystals, our DFT code and VASP agreed within 0.05 eV on a centre and 1 point on a share nine times in ten, but another choice of orbitals often changes a share by 10 to 60% of itself, and typically moves a centre by 0.1 eV, or by 0.3 for an early metal's d and 0.7 for a metal's p."}, "notes": ["Our DFT code projects the states on free atoms' orbitals, made orthogonal by Löwdin's method, and our own script averages over energy, so counts and shares are approximate.", "A shell's centre is the mean energy of the middle 80% of its filled states, over all its element's atoms, and its marks are the means around their 10% and 90% points. Its count includes its share of the bonds, so a formally empty shell has one too.", "Energies are from the Fermi level, and states are counted down to −12 eV, or −17 for Nb 4d. A shell may have gaps between its marks, so its centre is a mean and needn't be a level. Weight in a distant band can pull a mark far out, and the centre too.", "Densities of states are of both spins, and are converged to about 5%, except beside narrow peaks and in dips. Those at the Fermi level are averaged over about 0.1 eV, so beside a steep edge they take in its tail.", "The rest of the states lies in shells that aren't named, such as most elements' outer s, or in no orbital, as between the atoms. Most metals' empty p shells aren't projected on, so their neighbours' counts and shares take in part of that weight.", "These states are calculated without spin–orbit coupling, which would split Pt 5d."], "structure": {"cell": {"a": 3.89, "c": 8.147}, "sites": [["Nb", "2a", 0, 0, 0], ["Pd", "4d", 0, 0.5, 0.25], ["Pt", "2b", 0, 0, 0.5]], "relaxed_in": "r²SCAN", "starting_structure": "a calculated one from the Alexandria database"}, "values": {"filled_shells": {"Nb 4d": {"electrons_per_atom": 4.0, "centre_eV": -3.24, "lower_mark_eV": -5.9, "upper_mark_eV": -0.6}, "Pd 4d": {"electrons_per_atom": 9.2, "centre_eV": -3.42, "lower_mark_eV": -5.5, "upper_mark_eV": -1.4}, "Pt 5d": {"electrons_per_atom": 8.9, "centre_eV": -3.72, "lower_mark_eV": -5.6, "upper_mark_eV": -1.2}}, "states_at_the_fermi_level_per_eV_per_atom": 0.49, "mean_states_per_eV_per_atom_in_ranges_from_the_fermi_level": {"−1.5 to 0 eV": 0.82, "−0.3 to 0 eV": 0.43, "0 to 0.3 eV": 0.5, "0 to 1.5 eV": 0.73}, "shares_at_the_fermi_level_percent": {"Nb 4d": 56, "Pd 4d": 17, "Pt 5d": 12, "the rest": 15}, "states_at_the_fermi_level_per_eV_per_atom_of_its_element": {"Nb 4d": 1.1, "Pd 4d": 0.17, "Pt 5d": 0.23}}, "ground_state": {"method": "r²SCAN", "program": "our DFT code", "energy_above_hull_meV_per_atom": 18, "magnetic_order": "none"}, "notes_on_the_results": {"notes": ["Within 1.5 eV of the Fermi level the density of states, per eV and atom and averaged over about 0.1 eV, is highest (1.46) at the upper end of that range. Within 1.5 eV of the Fermi level it is lowest (0.39) at −0.25 eV.", "The remaining notes are on the crystal's structure and ground state.", "Another structure of this formula, one from OQMD in space group Pmmn, lies 12 meV per atom below the crystal."]}, "run_times": {"this_property": ["Our DFT code, r²SCAN single point with density of states (4 atoms, 10×10×10 k-mesh, 19×19×19 k-mesh for the density of states): 40 s on 4 vCPUs (Intel Xeon)."]}}